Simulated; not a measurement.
{"formula": "SrRuIn4", "space_group": "Pmma", "property": "orbital make-up of the electronic states", "method": {"name": "r²SCAN, with Löwdin's projections of the states", "program": "our DFT code", "known_error": "In our tests on 61 crystals, our DFT code and VASP agreed within 0.05 eV on a centre and 1 point on a share nine times in ten, but another choice of orbitals often changes a share by 10 to 60% of itself, and typically moves a centre by 0.1 eV, or by 0.3 for an early metal's d and 0.7 for a metal's p."}, "notes": ["Our DFT code projects the states on free atoms' orbitals, made orthogonal by Löwdin's method, and our own script averages over energy, so counts and shares are approximate.", "A shell's centre is the mean energy of the middle 80% of its filled states, over all its element's atoms, and its marks are the means around their 10% and 90% points. Its count includes its share of the bonds, so a formally empty shell has one too.", "Energies are from the Fermi level, and states are counted down to −12 eV, or −17 for In 5s and In 5p. A shell may have gaps between its marks, so its centre is a mean and needn't be a level. Weight in a distant band can pull a mark far out, and the centre too.", "Densities of states are of both spins, and are converged to about 5%, except beside narrow peaks and in dips. Those at the Fermi level are averaged over about 0.1 eV, so beside a steep edge they take in its tail.", "The rest of the states lies in shells that aren't named, such as most elements' outer s, or in no orbital, as between the atoms. Most metals' empty p shells aren't projected on, so their neighbours' counts and shares take in part of that weight.", "The empty d shell of Sr is projected on for the shares, and not for the counts.", "The d shell of Sr is wide enough to take in part of the neighbours' states, so its weight at the Fermi level can be too high.", "These states are calculated without spin–orbit coupling, which would split In 5p."], "structure": {"cell": {"a": 8.641, "b": 4.371, "c": 7.739}, "sites": [["Sr", "2e", 0.25, 0, 0.3897], ["Ru", "2e", 0.25, 0, 0.8104], ["In", "2a", 0, 0, 0], ["In", "2f", 0.25, 0.5, 0.0537], ["In", "4j", 0.0702, 0.5, 0.6915]], "relaxed_in": "r²SCAN", "starting_structure": "a calculated one from the Alexandria database"}, "values": {"filled_shells": {"Ru 4d": {"electrons_per_atom": 7.6, "centre_eV": -1.67, "lower_mark_eV": -3.5, "upper_mark_eV": -0.5}, "In 5s": {"electrons_per_atom": 1.2, "centre_eV": -5.38, "lower_mark_eV": -8.3, "upper_mark_eV": -2.1}, "In 5p": {"electrons_per_atom": 2.1, "centre_eV": -2.73, "lower_mark_eV": -6.9, "upper_mark_eV": -0.4}}, "states_at_the_fermi_level_per_eV_per_atom": 0.61, "mean_states_per_eV_per_atom_in_ranges_from_the_fermi_level": {"−1.5 to 0 eV": 0.74, "−0.3 to 0 eV": 0.63, "0 to 0.3 eV": 0.47, "0 to 1.5 eV": 0.31}, "shares_at_the_fermi_level_percent": {"In 5p": 49, "Ru 4d": 32, "Sr 4d": 11, "In 5s": 5, "the rest": 4}, "states_at_the_fermi_level_per_eV_per_atom_of_its_element": {"Sr 4d": 0.4, "Ru 4d": 1.16, "In 5s": 0.041, "In 5p": 0.44}}, "ground_state": {"method": "r²SCAN", "program": "our DFT code", "energy_above_hull_meV_per_atom": 70, "magnetic_order": "none"}, "notes_on_the_results": {"notes": ["Within 1.5 eV of the Fermi level the density of states, per eV and atom and averaged over about 0.1 eV, is highest (1.14) at the lower end of that range. Within 1.5 eV of the Fermi level it is lowest (0.17) at +0.75 eV."]}, "run_times": {"this_property": ["Our DFT code, r²SCAN single point with density of states, 2 runs (12 atoms, 160 k-points, 1,080-point k-mesh for the density of states): 45 to 48 s each on 16 vCPUs (AMD EPYC).", "Of these, the runs added for the analysis of the shells (methods run: r²SCAN) used 12 vCPU-minutes.", "Of these, the runs added for the analysis of the Fermi level (methods run: r²SCAN) used 13 vCPU-minutes.", "A calculation may also rest on runs that weren't added for it."]}}